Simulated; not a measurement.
{"formula": "SrAgZnF6", "space_group": "C2/c", "property": "band gap and magnetic moments under pressure", "method": {"name": "r²SCAN, from cells of slightly less and more volume with the shape and atoms relaxed, at 0 K", "program": "dft", "known_error": "In our tests of r²SCAN on nine mostly stiff crystals without moments, the gap's dE/d ln V was on average 1.0 eV from the measured one and its dE/dP 7 meV per GPa, though a soft crystal's error per GPa can be many times that, and those tests say nothing of a magnet's slopes."}, "notes": ["The remaining notes are on the crystal's structure and ground state.", "r²SCAN can choose the wrong magnetic order, or give one to a crystal that really has none."], "caution": "The crystal's structure or ground state is in some doubt; see the notes after the results.", "structure": {"cell": {"a": 5.735, "b": 9.347, "c": 10.311, "beta": 92.04}, "sites": [["Ag", "4e", 0, 0.3284, 0.25], ["Sr", "4a", 0, 0, 0], ["Zn", "4e", 0, 0.6687, 0.25], ["F", "8f", 0.14, 0.1915, 0.8702], ["F", "8f", 0.1446, 0.4977, 0.8572], ["F", "8f", 0.1912, 0.1675, 0.353]], "relaxed_in": "r²SCAN", "starting_structure": "a calculated one from the Alexandria database"}, "values": {"gap_slope_with_pressure_meV_per_GPa": -26.5, "gap_slope_with_log_volume_eV": 1.61, "least_direct_gap_slope_with_log_volume_eV": 1.59, "log_moment_slope_with_log_volume": 0.06, "hydrostatic_bulk_modulus_GPa": 60.8}, "ground_state": {"method": "r²SCAN", "program": "dft", "energy_above_hull_meV_per_atom": 69, "band_gap_eV": 1.1, "magnetic_order": "antiferromagnetic", "kind_of_order_is_decided_in_this_method": false}, "notes_on_the_results": {"notes": ["With 2% less and more volume (steps of 0.02 in ln V), and the shape and atoms relaxed, in the same magnetic order, the pressure changes by +1.26 and −1.17 GPa, which is a bulk modulus of 60.8 GPa. Each 1% of volume changes a by 0.22%, b by 0.11% and c by 0.68%, and the angles too.", "The r²SCAN gap changes by −30 meV when squeezed and by +34 meV when stretched, so dE/d ln V is 1.61 eV and dE/dP is −26.5 meV per GPa.", "The least direct gap changes by −30 meV when squeezed and by +34 meV when stretched, so its dE/d ln V is 1.59 eV and its dE/dP is −26.2 meV per GPa.", "The integral of the spin density's size, which is 0.12 μB per atom, changes by −0.12% when squeezed and by +0.13% when stretched, so d ln m/d ln V is 0.06.", "The remaining notes are on the crystal's structure and ground state.", "The crystal's relaxation began in space group P-31c with 18 atoms in the primitive cell, and didn't keep that symmetry.", "The magnetic order is undecided, since the lowest states are too close to rank with confidence.", "The gap depends on the order: in r²SCAN and on the same k-points, another state, with a net moment of 1.0 μB per formula unit, has a gap that is 0.06 eV narrower.", "Without a U, the gap in r²SCAN of a compound with moments on an open d shell can be several times too narrow."]}, "run_times": {"this_property": ["r²SCAN relaxation in a fixed cell, 11 runs (36 atoms, 84 k-points, spin-polarised): from 82 s (1 step) to 6.2 min (5 steps) on 16 vCPUs, summing to 39 min.", "r²SCAN single point, 3 runs (18 atoms, 168 k-points, spin-polarised): 43 to 53 s each on 16 vCPUs, summing to 2.4 min.", "r²SCAN single point with band energies, 3 runs (18 atoms, 168 k-points, bands at 64 k-points, spin-polarised): 37 to 80 s each on 16 vCPUs, summing to 2.8 min.", "Together these used 12 vCPU-hours."]}}